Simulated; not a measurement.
{"formula": "BaMnSn2F8", "space_group": "P-1", "property": "electric field gradients and quadrupole couplings", "method": {"name": "r²SCAN+U+rVV10 (U = 1.7 eV on Mn)", "program": "dft", "known_error": "In our tests on 74 crystals, none a known magnet or with a U, 83 quadrupole couplings lay typically 10% from the measured ones, but small ones can be far off, and in four salts with nearly degenerate d orbitals Fe's Mössbauer splittings were mostly 1.6 to 3 times too large."}, "notes": ["The gradients are for atoms at rest. Vzz is the tensor's principal value of largest size. A coupling is the size of eQVzz/h, for the isotope's tabulated quadrupole moment Q (Stone, IAEA, INDC(NDS)-0833, 2021). A site's number counts its element's sites in the structure's order.", "Spin–orbit coupling is left out, which can move the gradients at and beside Sn. In our tests it moved some heavy elements' by next to nothing, and Bi's in Bi₂Se₃ by over half.", "The gradients are those of the magnetic state, whose order, uneven filling of the orbitals or slight distortion can give a site a gradient or an asymmetry that the structure's symmetry forbids. Where it makes a site's atoms differ, the largest is given. An NQR line leaves out the hyperfine field of that order, which would split it.", "The remaining notes are on the crystal's structure and ground state.", "In our tests on five chlorides and bromides, the gap in r²SCAN with a U was up to 1.5 eV too narrow. We have tested no fluoride, whose gap may be several eV too narrow.", "r²SCAN+U+rVV10 can choose the wrong magnetic order, or give one to a crystal that really has none."], "caution": "Some of these results are doubtful; see the notes after them.", "values": {"sites": {"Ba": {"Vzz_1e21_V_per_m2": -7.09, "asymmetry": 0.48, "isotope": "137Ba", "quadrupole_coupling_size_MHz": 40.5, "highest_NQR_line_MHz": 21.0}, "Mn": {"Vzz_1e21_V_per_m2": 7.85, "asymmetry": 0.24, "Vzz_axis": "at 89° to its shortest bond (to F)", "isotope": "55Mn", "quadrupole_coupling_size_MHz": 62.6, "highest_NQR_line_MHz": 18.6}, "Sn": {"Vzz_1e21_V_per_m2": -18.9, "asymmetry": 0.08}, "F1": {"Vzz_1e21_V_per_m2": -4.5, "asymmetry": 0.82}, "F2": {"Vzz_1e21_V_per_m2": 3.83, "asymmetry": 0.7}, "F3": {"Vzz_1e21_V_per_m2": -5.26, "asymmetry": 0.43}, "F4": {"Vzz_1e21_V_per_m2": 5.07, "asymmetry": 0.24}}}, "structure": {"cell": {"a": 4.481, "b": 5.955, "c": 7.242, "alpha": 91.13, "beta": 105.02, "gamma": 87.89}, "sites": [["Ba", "1a", 0, 0, 0], ["Mn", "1b", 0, 0, 0.5], ["Sn", "2i", 0.388, 0.4416, 0.7176], ["F", "2i", 0.0446, 0.7141, 0.2899], ["F", "2i", -0.0284, 0.7516, 0.6881], ["F", "2i", 0.4418, 0.0695, 0.6757], ["F", "2i", 0.5085, 0.7145, 0.0038]], "relaxed_in": "r²SCAN+U+rVV10 (U = 1.7 eV on Mn)", "starting_structure": "a calculated one from the Alexandria database"}, "ground_state": {"method": "r²SCAN+U+rVV10", "program": "dft", "energy_above_hull_meV_per_atom": 76, "magnetic_order": "antiferromagnetic"}, "notes_on_the_results": {"notes": ["By Löwdin's projections, Mn's d orbitals hold 5.18 electrons, and dxy + dx²−y² − (dxz + dyz)/2 − dz² is +0.05, with z along the axis of Vzz. These counts move charge from anions to cations, so they compare only between sites with like neighbours, and to about 0.03 electron. A positive imbalance makes Vzz more positive, but uneven p orbitals, which aren't counted, often outweigh it.", "Where the asymmetry is near 1, Vzz's sign and axis say little.", "The remaining notes are on the crystal's structure and ground state.", "The crystal's relaxation moved far from the starting structure."]}, "run_times": {"this_property": ["r²SCAN+U+rVV10 single point with electric field gradients (24 atoms, 5×5×5 k-mesh, spin-polarised): 60 s on 16 vCPUs (AMD EPYC).", "r²SCAN+U+rVV10 single point (24 atoms, 5×5×5 k-mesh, spin-polarised): 65 s on 16 vCPUs (AMD EPYC).", "Together these used 33 vCPU-minutes."]}}